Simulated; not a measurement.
{"series": "Films of CaNiN (space group P4_2/mmc) with diffuse faces", "what_changes": "the face and the current's direction", "about": "These values are gathered from the members' own records, and the series may have further members that aren't given here. A pair of members is compared in the methods that have both. The methods disagree on it if two put it in opposite orders, each by more than any stated margin, and it's otherwise too close to tell if one is within that margin. Signs are counted likewise. A percentage is null where the mean size is within the margin. Agreement between methods doesn't show that they're right.", "quantities": [{"quantity": "the resistivity at 10 nm and 295 K, in µΩ cm", "methods_and_checks": ["Plane-wave PAW DFT, on perfect crystals, each at its functional's own 0 K lattice. Each film or square line is a flawless single crystal at 295 K, with the bulk's bands, and with walls that are assumed to scatter every electron diffusely. Grain boundaries, liners, surface states and confinement are left out, so the narrowest widths only show that model's limit. It's solved in the relaxation-time approximation, in which each state takes the transport time of the nearest patch of the Fermi surface in the bulk's full Boltzmann solution for scattering by phonons. A mean is over 192 evenly spread orientations, as for long grains in series. This model passed its lab check on elemental metals' films. With diffuse faces the main method differed from 16 measured rises in resistivity of thin single-crystal films, of 6 elemental metals and nearly all from one laboratory, by 39% on average (12 too low), where our limit for passing is 50%, and gave about half of the one magnet's. It differed from 12 less certain values by a factor of 1.5 on average. An earlier study of this model missed a stricter limit on more films. Lines are unchecked. No compound has a firm check. The indices count a conventional cell whose a, b and c are 3.53, 3.53 and 7.04 Å."], "members": [{"member": "(001), with the current along [100]", "r²SCAN": 3.18, "PBEsol": 3.25, "RPBE": 3.51}, {"member": "(001), with the current at right angles to [100]", "r²SCAN": 3.18, "PBEsol": 3.25, "RPBE": 3.51}, {"member": "(100), with the current along [010]", "r²SCAN": 4.33, "PBEsol": 4.5, "RPBE": 4.77}, {"member": "(100), with the current at right angles to [010]", "r²SCAN": 314.0, "PBEsol": 242.0, "RPBE": 356.0}, {"member": "(110), with the current along [1-10]", "r²SCAN": 12.8, "PBEsol": 12.7, "RPBE": 13.3}, {"member": "(110), with the current at right angles to [1-10]", "r²SCAN": 393.0, "PBEsol": 273.0, "RPBE": 457.0}, {"member": "(101), with the current along [010]", "r²SCAN": 4.16, "PBEsol": 4.32, "RPBE": 4.6}, {"member": "(101), with the current at right angles to [010]", "r²SCAN": 245.0, "PBEsol": 186.0, "RPBE": 279.0}, {"member": "(111), with the current along [1-10]", "r²SCAN": 12.3, "PBEsol": 12.2, "RPBE": 12.7}, {"member": "(111), with the current at right angles to [1-10]", "r²SCAN": 337.0, "PBEsol": 238.0, "RPBE": 391.0}], "agreement": {"margin": 1.0, "all methods": {"on_each_member's_sign": {"agree": 10, "disagree": 0}, "on_each_pair's_order": {"agree": 39, "disagree": 1, "too_close_to_tell": 5}}, "PBEsol against r²SCAN": {"on_each_member's_sign": {"agree": 10, "disagree": 0}, "on_each_pair's_order": {"agree": 39, "disagree": 1, "too_close_to_tell": 5}, "mean_difference": -35.0, "mean_absolute_difference_as_percent_of_the_mean_size": 26.4, "mean_absolute_difference_in_changes_between_members_as_percent_of_their_mean_size": 28.5}, "RPBE against r²SCAN": {"on_each_member's_sign": {"agree": 10, "disagree": 0}, "on_each_pair's_order": {"agree": 40, "disagree": 0, "too_close_to_tell": 5}, "mean_difference": 19.6, "mean_absolute_difference_as_percent_of_the_mean_size": 14.8, "mean_absolute_difference_in_changes_between_members_as_percent_of_their_mean_size": 15.5}}}]}